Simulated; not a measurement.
{"formula": "SrPtCl6", "space_group": "R-3m", "property": "refractive index and optical absorption", "method": {"name": "r²SCAN+rVV10 by independent particles, moved to HSE06's gap, without excitons, local fields, phonons or spin–orbit coupling", "program": "dft", "known_error": "In our tests on 54 crystals with direct gaps over 1.2 eV, it missed the refractive index measured below the gap by 3% on average, while Abbe numbers were about a quarter too high, and absorption near the edge was often only half the measured."}, "notes": ["Local fields would lower the index and the absorption most for light polarised perpendicular to its chains. If p, d or f levels of Pt form a band edge, spin–orbit coupling mixes them, which can brighten a weak or forbidden transition, though not one that parity forbids, and can shrink the spread between polarisations.", "If this gap lies between the filled and the empty d levels of Pt, excitations within that shell can absorb light far below it.", "The onsets share the error of HSE06's gap. We have no test on such crystals, and in our tests on nine compounds of Pd, Pt or Ir without moments, none an oxide, fluoride or chloride, HSE06 missed the measured gap by 0.3 eV on average, either way.", "The remaining notes are on the crystal's structure and ground state.", "In our tests on compounds of Rh, Ir, Pd, Pt or Au with oxygen or a halogen, the gap in r²SCAN+rVV10 was typically 30 to 50% narrower than HSE06's, which may itself be too wide."], "caution": "The crystal's structure or ground state is in some doubt; see the notes after the results.", "values": {"refractive_index_at_long_wavelengths": 2.14, "electronic_permittivity": 4.58, "refractive_index_at_589_nm": 2.28, "refractive_index_at_589_nm_by_polarisation": {"across c": 2.22, "along c": 2.4}, "birefringence_at_long_wavelengths": 0.143, "birefringence_at_589_nm": 0.176, "abbe_number": 9.1, "onset_of_direct_absorption_at_1_per_μm_eV": 2.94, "onset_above_band_gap_eV": 0.15, "onset_of_direct_absorption_at_10_per_μm_eV": 3.44, "direct_absorption_at_589_nm_per_μm": 0, "efficiency_of_an_ideal_solar_cell_0.5_μm_thick_by_direct_absorption_percent": 4.9}, "structure": {"cell": {"a": 9.554, "c": 7.639}, "sites": [["Sr", "3a", 0, 0, 0], ["Pt", "3b", 0, 0, 0.5], ["Cl", "18h", 0.1125, 0.8875, 0.6815]], "relaxed_in": "r²SCAN+rVV10", "starting_structure": "a calculated one, made by putting other elements into a structure from the Materials Project or the Crystallography Open Database and relaxing it with the learned potential PET-OMat"}, "ground_state": {"method": "r²SCAN+rVV10", "program": "dft", "energy_above_hull_meV_per_atom": 68, "magnetic_order": "none"}, "notes_on_the_results": {"notes": ["Every transition is moved up by 0.98 eV, which makes the least direct gap 2.80 eV, as in HSE06. That is also its band gap, to within 0.02 eV.", "The transition across r²SCAN+rVV10's least direct gap, at Γ, is forbidden or nearly so: its Kane energy 2|p|²/m is under 0.01 eV. The first transition at that point whose mean Kane energy is 1 eV or more lies 0.58 eV higher.", "Some polarisation reaches 1 per μm at 2.90 eV, and at 3.04 eV all of them do, a spread of 0.14 eV. By axis, it is first reached at 3.04 eV across c and 2.90 eV along c.", "Up to 10 eV, the mean ε₂, smoothed by 0.1 eV, has peaks of 7.3 at 4.0 eV, 3.2 at 5.7 eV and 3.4 at 9.4 eV.", "Sunlight (AM1.5G) offers 3.2 mA/cm² above the band gap of 2.79 eV, of which a film 500 nm thick on a mirror, with no reflection at its front, absorbs 2.2. With only the radiative loss of a perfect absorber with that gap, a film's efficiency would be 4.9%.", "The remaining notes are on the crystal's structure and ground state.", "The crystal's relaxation moved far from the starting structure.", "The crystal lies 68 meV per atom above another structure of this formula, one from Alexandria in space group C2/c."]}, "run_times": {"this_property": ["HSE06 single point with band energies (8 atoms, 54 k-points, bands at 4 k-points): 10 s on 16 vCPUs (AMD EPYC).", "r²SCAN+rVV10 single point with independent-particle optics (8 atoms, 100 k-points, 83 bands, k·p interpolation between the k-points): 17 s on 4 vCPUs (AMD EPYC).", "r²SCAN+rVV10 single point with independent-particle optics (8 atoms, 100 k-points, 1 k-point for the optics, 25 empty bands): 20 s on 4 vCPUs (Intel Xeon).", "Together these used 5.1 vCPU-minutes."]}}